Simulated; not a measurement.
{"formula": "Sc4Ni2RhGa", "space_group": "R-3m", "property": "magnetic ground state among collinear orders", "method": {"name": "r²SCAN", "program": "dft", "known_error": "On metals of V to Ni other than oxides and halides in our tests, it told rightly whether a magnet has a net moment or is an antiferromagnet in 82 of 96, made strong magnets' net moments 14% too large on average, and gave moments to 13 of 22 that have no magnetic order. Its competing phases and elements may have used any of our builds. Put on one zero, their energies agreed within 0.13 meV per atom in nine of ten, but about one magnetic run in fifty ended in another state."}, "notes": ["The moments are spins alone, and a site's is that within a sphere whose radius is about 0.4 of its atom's shortest bond.", "Plain r²SCAN's moments in the antiferromagnetic metals that we tested were about right where the measured ones are large, but 1 to 2 μB too high where those are about 2 μB or less. Plain r²SCAN also gives moments, small or large, to many metals that have no magnetic order."], "caution": "Some of these results are doubtful; see the notes after them.", "values": {"magnetic_order": "antiferromagnetic", "kind_of_order_is_decided_in_this_method": true, "net_moment_μB_per_formula_unit": 0.0, "site_moments_μB": {"Ni": [0.34, -0.34]}, "list_of_orders": [{"order": "the ground state's order (spins opposed in all of the Ni–Ni pairs at 4.50 Å and none at 4.55 Å)", "energy_meV_per_magnetic_atom": -4.3}, {"order": "no moments", "energy_meV_per_magnetic_atom": 0}]}, "structure": {"cell": {"a": 4.546, "c": 22.371}, "sites": [["Sc", "6c", 0, 0, 0.1217], ["Sc", "6c", 0, 0, 0.3726], ["Ni", "6c", 0, 0, 0.2485], ["Rh", "3a", 0, 0, 0], ["Ga", "3b", 0, 0, 0.5]], "relaxed_in": "r²SCAN", "starting_structure": "a calculated one from the Alexandria database"}, "ground_state": {"method": "r²SCAN", "program": "dft", "energy_above_hull_meV_per_atom": 31}, "notes_on_the_results": {"notes": ["By their coarse meshes of k-points, the list's energies can be several meV off.", "Spins are opposed in all of the Ni–Ni pairs at 4.50 Å and in none at 4.55 Å. The spins form alternating (001) layers, 3.8 Å apart. Only some starts reach its moments, and DFT often gives such a metal moments that the real one lacks, so this one's may not be real.", "This is the lowest state found from ten collinear starts. The list's distances and energies, per Ni, are from rougher runs with fewer k-points, on the structure relaxed from parallel spins. With the full k-points, and relaxed only where that promised a gain, this state lies 4.5 meV per Ni below the state without moments. Relaxing this order promised next to no gain, so its structure is the one to which the parallel start relaxed."]}}